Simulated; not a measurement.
{"formula": "GeS2", "space_group": "I4_1/acd", "property": "point defect", "of": {"defect": "interstitial S"}, "method": {"name": "HSE06 supercell at one k-point, with the atoms held where r²SCAN+rVV10 left them after a search in PBEsol, and corrected for its size", "program": "VASP 6.6.1, with our DFT code for the band gap and the permittivities, and pydefect 0.10.1 for the correction", "known_error": "This sort of defect wasn't checked systematically, but donors' levels deeper than 0.1 eV were 0.3 eV from measured ones on average, and anion vacancies' 0.5 eV."}, "notes": ["Charges from +4 to −2 were calculated, in a supercell of 48 atoms whose images lie 11.0 Å apart. There, at one mean-value k-point, away from Γ, VASP relaxed 27 defect structures with PBEsol, and then, with r²SCAN+rVV10, the best at each charge that the defect held. A relaxation stops, often at its first step in the second functional, once it is predicted to gain under 4 meV more in the first or 8 meV in the second, and that gain is counted. One that runs out of steps may have up to 50 meV left. The size correction (after Kumagai and Oba) uses a static permittivity of 6.4 to 6.8 by axis.", "Only its likeliest places were calculated, so a lower one may have been missed. Only the nearest neighbours are listed, so longer bonds may be left out.", "The remaining notes are on the crystal's structure and ground state.", "The gap in r²SCAN+rVV10 is typically 20 to 30% too narrow, by our tests."], "caution": "Some of these results are doubtful; see the notes after them.", "values": {"host_band_gap_eV": 3.36, "stable_charges": [2, 0, -2], "transition_levels": [{"charges": "+2/0", "above_valence_band_eV": 0.55, "below_conduction_band_eV": 2.8}, {"charges": "0/-2", "above_valence_band_eV": 3.24, "below_conduction_band_eV": 0.12}]}, "structure": {"origin_choice": 2, "cell": {"a": 11.046, "c": 18.837}, "sites": [["Ge", "32g", 0.0943, 0.1247, 0.3109], ["S", "16d", 0, 0.25, 0.0137], ["S", "16e", 0.2125, 0, 0.25], ["S", "32g", 0.0307, 0.0136, 0.8759]], "relaxed_in": "r²SCAN+rVV10", "starting_structure": "a calculated one from the Materials Project"}, "ground_state": {"method": "r²SCAN+rVV10", "program": "our DFT code", "energy_above_hull_meV_per_atom": 0, "magnetic_order": "none"}, "notes_on_the_results": {"notes": ["VASP then ran HSE06 on seven of the defect's structures and on the perfect cell, with the atoms held. Those are the states that were stable in r²SCAN or might become so, and the hybrid hasn't tested any other charge. The valence-band top is the perfect cell's highest level, moved by r²SCAN's step from its k-point to the true top, and the gap of 3.4 eV is HSE06's by our DFT code.", "As the Fermi level rises through the gap, the defect's charge goes from +2 to 0, then −2. (+2/0) lies 0.55 eV above the valence-band top and 2.80 eV below the conduction-band bottom. It takes more than one electron at once (negative U), and there the charge +1 lies 0.16 eV higher. (0/−2) lies 3.24 eV above the valence-band top and 0.12 eV below the conduction-band bottom. It takes more than one electron at once (negative U), and there the charge −1 lies 0.13 eV higher.", "Counting from the valence-band top, the study from r²SCAN+rVV10's energies, in the same gap, has (+2/+1) at 0.57 eV; (+1/0) at 0.59 eV; (0/−2) at 3.16 eV.", "At a charge of −2, it has 2 Ge at 2.29 Å. At a charge of 0, it has 1 S at 2.00 Å and 1 Ge at 2.22 Å, and one S atom has moved 0.9 Å away from it. At a charge of +2, it has 2 S at 1.99 to 2.19 Å, and one Ge atom has moved 1.6 Å away from it.", "At a charge of −2 at least one starting structure didn't settle, or rearranged the whole cell, and is left out. That near the conduction-band bottom, and at so high a charge, (0/−2) may not lie in the gap at all, given the error of the correction for the cell's size.", "HSE06 often makes so wide a gap too narrow, by a few tenths of an eV or, in the widest, by over 2 eV, so levels may lie further from one edge or both than is given, and one just inside the true gap may be missed.", "Another form of this crystal is 2 meV per atom lower, so this one may be unstable to a distortion that this supercell can't hold."]}, "run_times": {"this_property": ["Our DFT code, r²SCAN single point (48 atoms, 2×2×2 k-mesh): 22 s on 4 vCPUs (AMD EPYC).", "Our DFT code, r²SCAN single point (48 atoms, 32 k-points): 20 s on 16 vCPUs (AMD EPYC).", "Our DFT code, r²SCAN single point with band energies, 4 runs (48 atoms): from 15 s (16 k-points, bands at 4 k-points) to 40 s (2×2×2 k-mesh, bands at 31 k-points) on 16 vCPUs (AMD EPYC), summing to 99 s.", "Our DFT code, HSE06 single point with band energies (48 atoms, 9 k-points, bands at 2 k-points): 3.8 min on 32 vCPUs (AMD EPYC).", "Our DFT code, r²SCAN DFPT Γ-point phonons, permittivity and Born charges with their ground state (48 atoms, 16 k-points, further k-points of its own for the field's response): 4.5 min on 16 vCPUs (AMD EPYC).", "pydefect, finite-size charge corrections, 40 runs: 2 to 4 s each on 4 vCPUs, summing to 98 s.", "Its runs, timed or not, include those on the perfect crystal, and the semilocal search for the defect's structures."]}}